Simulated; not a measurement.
{"formula": "MgSnAsP", "space_group": "I2_12_12_1", "property": "point defect", "of": {"defect": "C on As's site"}, "method": {"name": "DD-RSH-CAM supercell at one k-point, with the atoms held where r²SCAN+rVV10 left them after a search in PBEsol, and corrected for its size", "program": "VASP 6.6.1, with our DFT code for the band gap and the permittivities, and pydefect 0.10.1 for the correction", "known_error": "Four deep acceptors' levels were 0.4 to 1.2 eV deeper than measured."}, "notes": ["Charges from +1 to −1 were calculated, in a supercell of 48 atoms whose images lie 11.1 Å apart. There, at one mean-value k-point, away from Γ, VASP relaxed eight defect structures with PBEsol, and then, with r²SCAN+rVV10, the best at each charge that the defect held. A relaxation stops, often at its first step in the second functional, once it is predicted to gain under 4 meV more in the first or 8 meV in the second, and that gain is counted. One that runs out of steps may have up to 50 meV left. The size correction (after Kumagai and Oba) uses a static permittivity of 10.9 to 11.8 by axis.", "Only the nearest neighbours are listed, so longer bonds may be left out.", "The remaining notes are on the crystal's structure and ground state.", "The gap in r²SCAN+rVV10 is typically 20 to 30% too narrow, by our tests."], "caution": "Some of these results are doubtful; see the notes after them.", "structure": {"cell": {"a": 5.934, "b": 6.011, "c": 11.674}, "sites": [["Mg", "4c", 0, 0.25, 0.1169], ["Sn", "4c", 0, 0.25, 0.6235], ["As", "4a", 0.7562, 0, 0.25], ["P", "4b", 0.25, 0.9916, 0]], "relaxed_in": "r²SCAN+rVV10", "starting_structure": "a calculated one from the Open Quantum Materials Database"}, "values": {"host_band_gap_eV": 1.86, "stable_charges": [1, -1], "further_charges_may_be_stable": true, "transition_levels": [{"charges": "+1/-1", "above_valence_band_eV": 0.23, "below_conduction_band_eV": 1.62}]}, "ground_state": {"method": "r²SCAN+rVV10", "program": "our DFT code", "energy_above_hull_meV_per_atom": 3, "magnetic_order": "none"}, "notes_on_the_results": {"notes": ["VASP then ran DD-RSH-CAM on three of the defect's structures and on the perfect cell, with the atoms held. Those are the states that were stable in r²SCAN or might become so, and the hybrid hasn't tested any other charge. The valence-band top is the perfect cell's highest level, moved by r²SCAN's step from its k-point to the true top, and the gap of 1.9 eV is DD-RSH-CAM's by our DFT code. These values leave out spin–orbit coupling, which narrows the ground state's gap by 0.04 eV. DD-RSH-CAM's share of exact exchange falls from 100% at short range to 11% at long range, which is the inverse of the crystal's electronic permittivity, and is half way between at 0.4 Å.", "As the Fermi level rises through the gap, the defect's charge goes from +1 to −1. (+1/−1) lies 0.23 eV above the valence-band top and 1.62 eV below the conduction-band bottom. It takes more than one electron at once (negative U), and there the charge 0 lies 0.19 eV higher by a hydrogen-like estimate.", "Counting from the valence-band top, the study from r²SCAN+rVV10's energies, in HSE06's gap of 1.7 eV, has (0/−1) shallow, about 0.042 eV from the valence-band top by a hydrogen-like model.", "At a charge of −1, it has 2 Sn at 2.16 Å and 2 Mg at 2.18 Å, where As had 2 Mg at 2.60 Å and 2 Sn at 2.60 Å. At a charge of +1, it has 2 Sn at 2.13 Å and 2 Mg at 2.17 Å, where As had 2 Mg at 2.60 Å and 2 Sn at 2.60 Å, and 2 P atoms have moved 1.0 Å towards the defect's site.", "In DD-RSH-CAM some of the charge is in a band at a charge of 0, so that state is left out.", "These further numbers aren't settled. A state at a charge of 0 isn't counted, since some of the charge is in a band. If it is counted, then by DD-RSH-CAM's own states, at +1, 0 and −1, (+1/0) lies 0.14 eV above the valence-band top, and (0/−1) lies 0.32 eV above the valence-band top. The energy of so spread a hole depends on the cell. At its one k-point, the perfect crystal's highest filled level lies 0.10 eV below the valence-band top, and the hole gains up to 0.19 eV by exchange with itself.", "A charge of 0 came out stable in r²SCAN, and here its energy is only an estimate, so the level that skips it may be false."]}, "run_times": {"this_property": ["Our DFT code, r²SCAN DFPT permittivity and Born charges with their ground state (8 atoms, 135 k-points, 540-point k-mesh for the density and further k-points of its own for the field's response): 61 s on 16 vCPUs (AMD EPYC).", "Our DFT code, RPA@r²SCAN dielectric matrix at one q-point with its ground state (8 atoms, 4 k-points, 869 empty bands, 150 eV screening cutoff): 12 s on 16 vCPUs (AMD EPYC).", "Our DFT code, DD-RSH-CAM single point (8 atoms, 75 k-points): 62 s on 16 vCPUs (AMD EPYC).", "Our DFT code, DD-RSH-CAM's screened stand-in single point with band energies (8 atoms, 75 k-points, bands at 3 k-points): 96 s on 16 vCPUs (AMD EPYC).", "Our DFT code, r²SCAN single point, 2 runs (8 atoms): 4 s (48 k-points) and 14 s (200 k-points) on 4 vCPUs.", "Our DFT code, r²SCAN single point with band energies, 3 runs (8 atoms): from 5 s (5×5×5 k-mesh, bands at 4 k-points) to 22 s (48 k-points, bands at 76 k-points) on 4 vCPUs, summing to 41 s.", "Our DFT code, HSE06 single point with band energies (8 atoms, 75 k-points, bands at 3 k-points): 69 s on 16 vCPUs (AMD EPYC).", "Our DFT code, r²SCAN DFPT Γ-point phonons, permittivity and Born charges with their ground state (8 atoms, 135 k-points, 540-point k-mesh for the density and further k-points of its own for the field's response): 82 s on 16 vCPUs (AMD EPYC).", "pydefect, finite-size charge corrections, 9 runs: 2 to 3 s each on 4 vCPUs, summing to 19 s.", "Its runs, timed or not, include those on the perfect crystal, and the semilocal search for the defect's structures."]}}